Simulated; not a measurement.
{"formula": "FeCl3F4", "space_group": "P-1", "property": "orbital make-up of the electronic states", "method": {"name": "r²SCAN+U+rVV10 (U = 2.5 eV on Fe), with Löwdin's projections of the states", "program": "our DFT code", "known_error": "In our tests on eleven compounds of Cr to Ni, VASP's U, which acts on other orbitals than our DFT code's, gave the d states 1 to 9 points more of the valence edge, in one made the lowest empty state another band's, and moved the d states' centre up by up to 0.4 eV and the anion's p down by up to 0.6 in the five where those were compared, while another choice of orbitals often changes a share by 10 to 60% of itself."}, "notes": ["Our DFT code projects the states on free atoms' orbitals, made orthogonal by Löwdin's method, and our own script averages over energy, so counts and shares are approximate.", "A shell's centre is the mean energy of the middle 80% of its filled states, over all its element's atoms, and its marks are the means around their 10% and 90% points. Its count includes its share of the bonds, so a formally empty shell has one too.", "What a shell has below the lowest energy that is counted, as in the 2s bands of N, O and F, is left out, so its count can be short.", "Energies are from the Fermi level, and states are counted down to −12 eV. A shell may have gaps between its marks, so its centre is a mean and needn't be a level. Weight in a distant band can pull a mark far out, and the centre too.", "The U lowers the filled states of the shell that it acts on and raises the empty ones, so these figures depend on its size.", "Densities of states are of both spins, and are converged to about 5%, except beside narrow peaks and in dips. Those at the Fermi level are averaged over about 0.1 eV, so beside a steep edge they take in its tail.", "The rest of the states lies in shells that aren't named, such as most elements' outer s, or in no orbital, as between the atoms. Most metals' empty p shells aren't projected on, so their neighbours' counts and shares take in part of that weight.", "The remaining notes are on the crystal's structure and ground state.", "r²SCAN+U+rVV10 can choose the wrong magnetic order, or give one to a crystal that really has none."], "caution": "The crystal's structure or ground state is in some doubt; see the notes after the results.", "values": {"filled_shells": {"Fe 3d": {"electrons_per_atom": 5.5, "centre_eV": -5.33, "lower_mark_eV": -6.7, "upper_mark_eV": -1.5}, "Cl 3p": {"electrons_per_atom": 4.6, "centre_eV": -2.95, "lower_mark_eV": -5.8, "upper_mark_eV": -0.4}, "F 2p": {"electrons_per_atom": 5.7, "centre_eV": -2.46, "lower_mark_eV": -5.0, "upper_mark_eV": -1.2}}, "states_at_the_fermi_level_per_eV_per_atom": 0.27, "mean_states_per_eV_per_atom_in_ranges_from_the_fermi_level": {"−1.5 to 0 eV": 0.77, "−0.3 to 0 eV": 0.5, "0 to 0.3 eV": 0.1, "0 to 1.5 eV": 0.084}, "shares_at_the_fermi_level_percent": {"Cl 3p": 78, "F 2p": 18, "Fe 3d": 3, "the rest": 1}, "states_at_the_fermi_level_per_eV_per_atom_of_its_element": {"Fe 3d": 0.07, "Cl 3p": 0.55, "F 2p": 0.096}}, "structure": {"cell": {"a": 3.893, "b": 8.891, "c": 9.558, "alpha": 63.16, "beta": 93.31, "gamma": 89.16}, "sites": [["Fe", "2i", -0.0325, 0.013, 0.3275], ["Cl", "2i", 0.3313, 0.41, 0.0376], ["Cl", "2i", 0.3081, 0.6222, 0.3058], ["Cl", "2i", 0.4139, 0.5911, 0.6277], ["F", "2i", 0.0703, 0.796, 0.8684], ["F", "2i", 0.0161, 0.8459, 0.5564], ["F", "2i", -0.0412, 0.8439, 0.2634], ["F", "2i", 0.5307, 0.9863, 0.6638]], "relaxed_in": "r²SCAN+U+rVV10 (U = 2.5 eV on Fe)", "starting_structure": "a calculated one from the Alexandria database"}, "ground_state": {"method": "r²SCAN+U+rVV10", "program": "our DFT code", "energy_above_hull_meV_per_atom": 74, "magnetic_order": "antiferromagnetic"}, "notes_on_the_results": {"notes": ["Within 1.5 eV of the Fermi level the density of states, per eV and atom and averaged over about 0.1 eV, is highest (1.58) at the lower end of that range. Within 1.5 eV of the Fermi level it is lowest (0.000) at the upper end of that range.", "The remaining notes are on the crystal's structure and ground state.", "The crystal's relaxation moved far from the starting structure.", "The electrons with a U may settle in several states, and this is the lowest that a search found in this cell.", "The crystal comes out as a metal with its U, which suits insulators: a U favours moments, and an order of charges or orbitals that would open a gap can be missed."]}, "run_times": {"this_property": ["Our DFT code, r²SCAN+U+rVV10 single point with density of states (32 atoms, 100 k-points, 648-point k-mesh for the density of states, spin-polarised): 4.8 min on 16 vCPUs (Intel Xeon)."]}}